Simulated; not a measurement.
{"formula": "Ni2CoS4", "space_group": "Fd-3m", "property": "magnetic ground state among collinear orders", "method": {"name": "r²SCAN", "program": "dft", "known_error": "On metals of V to Ni other than oxides and halides in our tests, it told rightly whether a magnet has a net moment or is an antiferromagnet in 82 of 96, made strong magnets' net moments 14% too large on average, and gave moments to 13 of 22 that have no magnetic order. Its competing phases and elements may have used one too. Put on one zero, their energies agreed within 0.13 meV per atom in nine of ten, but about one magnetic run in fifty ended in another state."}, "notes": ["The moments are spins alone, and a site's is that within a sphere whose radius is about 0.4 of its atom's shortest bond.", "Moments that are too large can reverse the polarisation's sign, as they do in iron.", "A real form can lie above another if it is made at high pressure or temperature. DFT can also misrank two forms, as r²SCAN puts rutile above anatase, and hcp Co above bcc.", "In our tests r²SCAN made most magnetic metals' net moments too large, a few by over half. A weak moment can be several times too large, and even a large one may not be real.", "Without a U, r²SCAN can turn an insulating sulfide or selenide with moments into a metal, as r²SCAN did GaV₄S₈ in our tests, though most such metals had no gap in HSE06 either."], "caution": "Some of these results are doubtful; see the notes after them.", "values": {"magnetic_order": "ferrimagnetic", "kind_of_order_is_decided_in_this_method": true, "net_moment_μB_per_formula_unit": 0.73, "magnetisation_T": 0.08, "site_moments_μB": {"Ni": -0.69, "Co": 1.89}, "spin_polarisation_at_fermi_level_percent": -52, "list_of_orders": [{"order": "the ground state's order (spins opposed in none of the Ni–Ni pairs at 3.36 Å and all of the Co–Ni pairs at 3.94 Å)", "energy_meV_per_magnetic_atom": 0}, {"order": "spins opposed in none of the Ni–Ni pairs at 3.36 Å and 2/3 of the Co–Ni pairs at 3.94 Å (0.6 μB on only 3/4 of the Ni)", "energy_meV_per_magnetic_atom": 45}, {"order": "spins opposed in 1/4 of the Ni–Ni pairs at 3.36 Å and 5/8 of the Co–Ni pairs at 3.94 Å (0.4 to 0.8 μB on Ni)", "energy_meV_per_magnetic_atom": 60}]}, "structure": {"origin_choice": 2, "cell": {"a": 9.505}, "sites": [["Ni", "16c", 0, 0, 0], ["Co", "8b", 0.375, 0.375, 0.375], ["S", "32e", 0.242, 0.242, 0.242]], "relaxed_in": "r²SCAN", "starting_structure": "a calculated one from the Materials Project"}, "ground_state": {"method": "r²SCAN", "program": "dft", "energy_above_hull_meV_per_atom": 38}, "notes_on_the_results": {"notes": ["By their coarse meshes of k-points, the list's energies can be several meV off.", "The polarisation is averaged over about 0.1 eV, and is negative since it favours the minority spin.", "The crystal lies 38 meV per atom above another structure of this formula, one from the Materials Project in space group Imma.", "Spins are parallel out to 3.36 Å, and opposed in all of the Co–Ni pairs at 3.94 Å and in none of the Co–Co pairs at 4.12 Å.", "This is the lowest state found from 12 collinear starts. The list's distances and energies, per Ni or Co atom, are from rougher runs with fewer k-points, on the structure relaxed from parallel spins. Some spins of a parallel start turned over by themselves, so there is no relaxed parallel state to compare with. The list leaves out further states, from +89 up.", "It isn't a half-metal: the majority spin has a gap of 0.26 eV, but the Fermi level lies 0.28 eV below it."]}}